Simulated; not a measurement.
{"formula": "MgZnS2", "space_group": "P3m1", "property": "spin–orbit splittings at the band edges", "method": {"name": "r²SCAN with spin–orbit coupling", "program": "dft", "known_error": "In our tests on 11 semiconductors with no atom heavier than tellurium, r²SCAN's split-off energies were typically 5% under the measured ones (in Carrier and Wei, arXiv:cond-mat/0403409), while its gaps are usually too narrow, and its spin splittings have had only one test against measurement (Sakano et al., arXiv:1205.3005)."}, "notes": ["The bands, and so the gap, were made self-consistent with spin–orbit coupling, with no atom moved.", "The remaining notes are on the crystal's structure and ground state.", "The gap in r²SCAN is typically 20 to 30% too narrow, by our tests."], "structure": {"cell": {"a": 3.91, "c": 6.384}, "sites": [["Mg", "1a", 0, 0, 0], ["Zn", "1b", "1/3", "2/3", 0.498], ["S", "1a", 0, 0, 0.6145], ["S", "1b", "1/3", "2/3", 0.132]], "relaxed_in": "r²SCAN", "starting_structure": "a calculated one from the Open Quantum Materials Database"}, "values": {"r²SCAN_gap_without_the_coupling_eV": 3.05, "r²SCAN_gap_with_the_coupling_eV": 3.03, "valence_top_at": "Γ", "conduction_bottom_at": "Γ", "valence_split_off_energy_eV": 0.063, "valence_spin_splitting_meV": 0, "valence_spin_splitting_coefficient_α_eV_Å": "under 0.05", "conduction_spin_splitting_meV": 0, "conduction_spin_splitting_coefficient_α_eV_Å": "under 0.05"}, "ground_state": {"method": "r²SCAN", "program": "dft", "energy_above_hull_meV_per_atom": 32, "magnetic_order": "none"}, "notes_on_the_results": {"notes": ["Without the coupling, the valence edge at Γ has three levels within 73 meV. With it, the second pair of levels there lies 24 meV lower than the first, and the third 106 meV lower. That fits one threefold level which the crystal field has split, with a split-off energy of 63 meV, though the levels' orbitals weren't examined.", "Without the coupling, the conduction edge isn't a threefold level that lies clear of the other bands, so it gets no split-off energy.", "Spins at the valence edge: the band's two branches lie within 1 meV of each other. Near Γ they have no splitting that is linear in k, or one with a coefficient under 0.05 eV Å. The fit gives about 0.009, which is too small to be resolved here.", "Spins at the conduction edge: the band's two branches lie within 1 meV of each other. Near Γ they have no splitting that is linear in k, or one with a coefficient under 0.05 eV Å."]}, "run_times": {"this_property": ["r²SCAN+SOC single point with band energies (4 atoms, 144 k-points, with a search for the band edges over many further k-points): 6 s on 16 vCPUs (AMD EPYC)."]}}